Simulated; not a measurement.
{"formula": "Eu4Cd2TlPb", "space_group": "P4/mmm", "property": "Mössbauer parameters", "of": {"nucleus": "151Eu"}, "method": {"name": "r²SCAN", "program": "dft", "known_error": "In our tests its isomer shifts missed 26 measured ones by 1.3 mm/s on average, of a range of 14."}, "notes": ["The parameters are for atoms at rest. Velocities are for the γ ray of 21.54 keV. The coupling is eQVzz, for the ground level's tabulated quadrupole moment Q of +903 mb (Stone, IAEA, INDC(NDS)-0833, 2021).", "The isomer shift is against EuF₃, from the density at the nucleus by a straight line that is fitted to the measured shifts of 26 sites. It spreads the shifts of Eu(II) about half as widely again as they are measured. For Eu(III) it has held only in oxides and a fluoride. Beside Cl and Br, r²SCAN left that ion partly divalent, and its shift 4 mm/s too low. We haven't compared this nucleus's calculated couplings with measured ones.", "Spin–orbit coupling is left out, which can move the gradients at and beside Eu, Tl and Pb. In our tests it moved some heavy elements' by next to nothing, and Bi's in Bi₂Se₃ by over half.", "The gradients are those of the magnetic state, whose order, uneven filling of the orbitals or slight distortion can give a site a gradient or an asymmetry that the structure's symmetry forbids.", "In a metal, Eu that is really trivalent or of intermediate valence can come out too nearly divalent, with a shift that is several mm/s too low.", "The remaining notes are on the crystal's structure and ground state.", "r²SCAN puts Eu's filled 4f levels too high, which narrows the gap of a compound of divalent Eu or closes it, and its volume can be 5% too small.", "r²SCAN can choose the wrong magnetic order in a metal."], "caution": "The crystal's structure or ground state is in some doubt; see the notes after the results.", "values": {"sites": {"Eu": {"isomer_shift_mm_per_s": -8.6, "quadrupole_coupling_mm_per_s": 1.91, "Vzz_1e21_V_per_m2": 1.52, "asymmetry": 0.41, "Vzz_axis": "at right angles to c"}}}, "structure": {"cell": {"a": 5.575, "c": 7.9}, "sites": [["Eu", "4i", 0, 0.5, 0.2522], ["Cd", "1a", 0, 0, 0], ["Cd", "1d", 0.5, 0.5, 0.5], ["Tl", "1b", 0, 0, 0.5], ["Pb", "1c", 0.5, 0.5, 0]], "relaxed_in": "r²SCAN", "starting_structure": "a calculated one from the Open Quantum Materials Database"}, "ground_state": {"method": "r²SCAN", "program": "dft", "energy_above_hull_meV_per_atom": 0, "magnetic_order": "antiferromagnetic"}, "notes_on_the_results": {"notes": ["No hyperfine field is given, since in our tests at Eu and Gd its contact part was 3 to 8 times the whole measured field.", "The remaining notes are on the crystal's structure and ground state.", "In its magnetic order, a distortion strains the crystal by up to 0.3%, which is averaged out in the structure that is given.", "Spin–orbit coupling takes the ground state's density of states at the Fermi level from 0.57 to 0.77 per eV per atom. So large a change may come from a sharp peak, and is then unreliable."]}, "run_times": {"this_property": ["r²SCAN single point with electric field gradients, 2 runs (16 atoms, spin-polarised): 31 s (200 k-points) and 50 s (392 k-points) on 16 vCPUs (AMD EPYC)."]}}